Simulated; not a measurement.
{"formula": "W3Mo4Cr", "space_group": "P4/mmm", "property": "magnetic moments under pressure", "method": {"name": "r²SCAN, from cells of slightly less and more volume with the shape and atoms relaxed, at 0 K", "program": "dft", "known_error": "In our tests of r²SCAN on three strongly magnetic metals, the net moment's fall with pressure was within 12% of the measured one in two of them, but three times too small in YFe₂, and in 29 crystals whose d ln m/d ln V was 1 or more, another meta-GGA found no magnetic order in half, and typically differed by a factor of two in the rest."}, "notes": ["The values leave out spin–orbit coupling.", "The remaining notes are on the crystal's structure and ground state.", "r²SCAN puts the magnetic metals Cr, Fe and Co too low in energy beside many of their compounds, so one that has been made can seem unstable, most of all where that element is among its competing phases.", "r²SCAN can give a metal moments that are too large, or that the real one lacks, and can choose the wrong order."], "caution": "The crystal's structure or ground state is in some doubt; see the notes after the results.", "structure": {"cell": {"a": 3.13, "c": 12.48}, "sites": [["W", "1a", 0, 0, 0], ["W", "2g", 0, 0, 0.255], ["Mo", "2h", 0.5, 0.5, 0.1272], ["Mo", "2h", 0.5, 0.5, 0.3812], ["Cr", "1b", 0, 0, 0.5]], "relaxed_in": "r²SCAN", "starting_structure": "a calculated one from the Alexandria database"}, "values": {"log_moment_slope_with_log_volume": null, "hydrostatic_bulk_modulus_GPa": 261}, "ground_state": {"method": "r²SCAN", "program": "dft", "energy_above_hull_meV_per_atom": 74, "magnetic_order": "ferromagnetic", "kind_of_order_is_decided_in_this_method": false}, "notes_on_the_results": {"notes": ["With 2% less and more volume (steps of 0.02 in ln V), and the shape and atoms relaxed, in the same magnetic order, the pressure changes by +5.53 and −4.91 GPa, which is a bulk modulus of 261 GPa. Each 1% of volume changes a by 0.34% and c by 0.33%.", "The moments are lost when squeezed, so no slope is given. From the squeezed cell to the stretched one, the integral of the spin density's size is 0.000, 0.220 and 0.342 μB per atom.", "The remaining notes are on the crystal's structure and ground state.", "The magnetic order is undecided, since the lowest states are too close to rank with confidence."]}, "run_times": {"this_property": ["r²SCAN relaxation in a fixed cell, 6 runs (8 atoms, 726 k-points, spin-polarised): from 33 s to 63 s (both of those: 4 steps) on 16 vCPUs (Intel Xeon), summing to 4.4 min."]}}